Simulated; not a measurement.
{"formula": "MgF2", "space_group": "Pa-3", "property": "Bader charges", "method": {"name": "r²SCAN, with Bader's analysis of the density", "program": "our DFT code", "known_error": "In our tests on over 100 crystals, our DFT code's and VASP's mean charges of an element differed by 0.01 e in the median, and by about 0.3 e at most, in perchlorates, where our DFT code's match a calculation with all the electrons."}, "notes": ["A Bader charge is not an oxidation state: in a salt it's usually smaller, and in an alloy it also counts how the atoms share the space.", "Our own script averages the atoms' charges, and gives any maximum of the density on a bond between two like atoms of a non-metal or metalloid to those atoms.", "The remaining notes are on the crystal's structure and ground state.", "A real form can lie above another if it is made at high pressure or temperature. DFT can also misrank two forms, as r²SCAN puts rutile above anatase, and hcp Co above bcc.", "The gap of a halide in r²SCAN is typically 25 to 35% too narrow, by our tests."], "values": {"mean_charges_e": {"Mg": 1.8, "F": -0.9}, "mean_basin_volumes_Å3": {"Mg": 4.6, "F": 12.7}}, "structure": {"cell": {"a": 4.936}, "sites": [["Mg", "4a", 0, 0, 0], ["F", "8c", 0.341, 0.341, 0.341]], "relaxed_in": "r²SCAN", "starting_structure": "a calculated one from the Materials Project"}, "ground_state": {"method": "r²SCAN", "program": "our DFT code", "energy_above_hull_meV_per_atom": 57, "magnetic_order": "none"}, "notes_on_the_results": {"notes": ["The remaining notes are on the crystal's structure and ground state.", "The crystal lies 57 meV per atom above another structure of this formula, one from the Materials Project in space group P4_2/mnm."]}, "run_times": {"this_property": ["Our DFT code, r²SCAN single point with Bader charges (12 atoms, 432 k-points): 6 s on 4 vCPUs (AMD EPYC)."]}}